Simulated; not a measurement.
{"formula": "PaUAs4", "space_group": "P4mm", "property": "relaxed structure and formation energy", "method": {"name": "r²SCAN", "program": "dft", "known_error": "On compounds of Pa to Cm in our tests, with or without rVV10, it missed over 50 measured formation enthalpies by 0.07 to 0.08 eV per atom and 147 volumes by 2.2% on average. Its competing phases and elements may have used any of our builds. Put on one zero, their energies agreed within 0.13 meV per atom in nine of ten, but about one magnetic run in fifty ended in another state."}, "notes": ["A learned potential took the relaxation's first steps, and DFT finished it. No distortion of lower symmetry was looked for, except any that an order of spins or orbitals brings, so the crystal may be unstable against one.", "The values with spin–orbit coupling rest on a further run, with no atom moved and the spins started along c. All the others leave it out. With Pa to Cm we haven't tested the coupling's effect on the formation energy against measurement, and it can differ much between functionals and between programs.", "The hull is built from a list of measured and predicted phases of these elements, in the same method. Most of those were relaxed by a learned potential and then loosely by DFT, which in a few left the potential's cell as it was.", "In our tests the cohesive energies of Th to Cm missed by up to 1 eV per atom.", "The states at the Fermi level are averaged over about 0.1 eV.", "A label such as As1 counts that element's sites, in the structure's order.", "Our list of phases has no other structure of this formula, so none was compared.", "Few compounds of Pa have been made, so a missing competing phase is likelier than usual.", "A partly filled 5f shell has several states in r²SCAN, and a calculation can end in one that is up to 0.1 eV per atom above the lowest, with another gap and another ranking of the magnetic orders. In our tests, r²SCAN's volumes for metals with moments on uranium ran from 4% too small to 7% too large.", "The moments on uranium are the spins alone, without the orbital moment, which opposes the spin and is usually as large or larger. The real moments on uranium, and their order, may be quite different, and in many such metals they vanish.", "Protactinium and uranium have no stable isotopes, so this crystal is radioactive.", "DFT can miss strong correlation in the 5f bands of protactinium and uranium, so the real states at the Fermi level may be quite different.", "r²SCAN can give a metal moments that are too large, or that the real one lacks, and can choose the wrong order."], "caution": "Some of these results are doubtful; see the notes after them.", "values": {"formation_energy_eV_per_atom": -0.977, "energy_above_hull_meV_per_atom": 0, "cohesive_energy_eV_per_atom": 4.86, "band_gap_eV": 0.0, "states_at_fermi_level_per_eV_per_atom": 0.46, "unenhanced_sommerfeld_coefficient_mJ_per_K2_per_mol_of_atoms": 1.09, "density_g_per_cm3": 9.68, "volume_Å3_per_atom": 21.98, "magnetic_order": "antiferromagnetic", "kind_of_order_is_decided_in_this_method": false, "net_moment_μB_per_formula_unit": 0.0, "formation_energy_with_spin_orbit_eV_per_atom": -0.997, "band_gap_with_spin_orbit_eV": 0.0, "states_at_fermi_level_with_spin_orbit_per_eV_per_atom": 0.55, "dimensions_of_bonding": 3, "is_polar": true, "nearest_neighbours_Å": {"As–As": 2.83, "Pa–As": 2.9, "U–As": 2.91}, "neighbours": {"Pa": "9 As (4 at 2.90, 1 at 2.93 and 4 at 3.04 Å)", "U": "9 As (4 at 2.91, 1 at 2.98 and 4 at 3.08 Å)", "As1": "4 U at 2.91 Å and 1 Pa at 2.93 Å", "As2": "4 Pa at 2.90 Å and 1 U at 2.98 Å", "As3": "4 As at 2.83 Å, 2 Pa at 3.04 Å and 2 U at 3.08 Å"}, "shortest_distances_of_other_pairs_Å": {"Pa–Pa": 4.0, "U–U": 4.0}, "lowest_mixture_of_other_formulas": [{"formula": "PaAs2", "space_group": "P4/nmm", "share_of_atoms": 0.5, "formation_energy_eV_per_atom": -1.062, "structure_is_from": "the Materials Project"}, {"formula": "UAs2", "space_group": "P4/nmm", "share_of_atoms": 0.5, "formation_energy_eV_per_atom": -0.887, "structure_is_from": "the Materials Project"}], "energy_above_that_mixture_meV_per_atom": -2}, "structure": {"cell": {"a": 3.996, "c": 8.258}, "sites": [["Pa", "1a", 0, 0, 0], ["U", "1b", 0.5, 0.5, 0.4397], ["As", "1a", 0, 0, 0.3544], ["As", "1b", 0.5, 0.5, 0.0783], ["As", "2c", 0.5, 0, 0.723]], "relaxed_in": "r²SCAN", "before_relaxation": {"source": "a guess, made by putting other elements into another crystal's structure, and relaxing or resizing it with learned potentials", "space_group": "P4mm", "cell": {"a": 4.008, "c": 8.217}, "sites": [["Pa", "1a", 0, 0, 0], ["U", "1b", 0.5, 0.5, 0.4406], ["As", "1a", 0, 0, 0.3576], ["As", "1b", 0.5, 0.5, 0.0804], ["As", "2c", 0.5, 0, 0.7234]]}}, "notes_on_the_results": {"notes": ["Through its 9 As, Pa shares faces with 4 Pa, edges with 8 U, and corners with 4 Pa. Through its 9 As, U shares faces with 4 U, edges with 8 Pa, and corners with 4 U.", "The formation energy is relative to tetragonal Pa, α-U and black As (not its usual form).", "The relaxed crystal is itself among the listed phases, one built by analogy with a form of ThUSb₄.", "The magnetic order is undecided, since the lowest states are too close to rank with confidence."]}, "run_times": {"relaxation_and_ground_state": ["The learned potential PET-OMat, first guess at the structure, which DFT may not use (6 atoms): 7 s on 4 vCPUs (Intel Xeon).", "r²SCAN single point, 12 runs: from 10 s (6 atoms, 294 k-points, spin-polarised, light settings) to 93 s (12 atoms, 150 k-points, spin-polarised, light settings) on 4 vCPUs (Intel Xeon), summing to 6.8 min.", "r²SCAN single point, 3 runs (spin-polarised): from 9 s (12 atoms, 324 k-points) to 2.2 min (24 atoms, 108 k-points, light settings) on 16 vCPUs, summing to 3.3 min.", "r²SCAN relaxation, 3 runs (spin-polarised): from 99 s (6 atoms, 294 k-points, 8 steps) to 4.2 min (12 atoms, 324 k-points, 4 steps) on 16 vCPUs (Intel Xeon), summing to 9.2 min.", "r²SCAN single point with band energies (12 atoms, 324 k-points, bands at 111 k-points, spin-polarised): 55 s on 16 vCPUs (Intel Xeon).", "r²SCAN single point with density of states (12 atoms, 98 k-points, 784-point k-mesh for the density of states, spin-polarised): 40 s on 16 vCPUs (Intel Xeon).", "r²SCAN+SOC single point with density of states (12 atoms, 98 k-points, 784-point k-mesh for the density of states): 1.9 min on 16 vCPUs (Intel Xeon).", "Together these used 4.7 vCPU-hours."]}}